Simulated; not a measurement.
{"formula": "PtTe", "space_group": "R-3m", "property": "relaxed structure and ground state", "method": {"name": "B3LYP", "program": "dft", "in_general": "The crystal is relaxed with density functional theory in a plane-wave PAW code, using B3LYP, a hybrid functional that was fitted to molecules, with a fifth of exact exchange, with spin. DFT starts from a learned potential's guess (PET-MAD or PET-OMat) where that lies near the starting structure, and from the starting structure too where the guess goes far. A few collinear magnetic orders are tried wherever a moment survives, and the relaxation keeps the starting symmetry unless such an order lowers it. All this is at 0 K, for perfectly ordered crystals, without zero-point energy, spin–orbit coupling, a Hubbard U or long-range dispersion forces. Here r²SCAN relaxes each crystal first and searches its magnetic orders. B3LYP then relaxes it again on a coarser k-mesh, and its energy is corrected to the usual mesh by the change that r²SCAN shows between the two. In HSE06, where we tested it, that leaves an error of about 2 meV per atom in an insulator, and up to 20 in a metal. Where both functionals give a crystal no moments and a gap of over 0.15 eV, and r²SCAN shows that the coarser mesh displaces its structure, that is corrected in the same way."}, "notes": ["B3LYP began from r²SCAN's result, and ran on a coarser k-mesh. Its energy is corrected to the usual mesh by the change that r²SCAN shows between the two, which in a metal leaves it uncertain by 5 to 20 meV per atom."], "values": {"volume_Å3_per_atom": 25.23, "density_g_per_cm3": 10.62, "formation_energy_eV_per_atom": -0.399, "band_gap_eV": 0.0, "magnetic_order": "none"}, "structure": {"cell": {"a": 4.037, "c": 21.455}, "sites": [["Pt", "6c", 0, 0, 0.1315], ["Te", "6c", 0, 0, 0.4071]], "relaxed_in": "B3LYP", "starting_structure": "a measured one from the Crystallography Open Database", "before_relaxation": {"space_group": "R-3m", "cell": {"a": 3.963, "c": 19.98}, "sites": [["Pt", "6c", 0, 0, 0.13], ["Te", "6c", 0, 0, 0.402]]}}, "measured": ["Measured at an unlisted temperature: a = 3.963 Å and c = 19.980 Å (Zeitschrift für Kristallographie 193, 217, 1990; COD 8104022). The relaxed volume is 11.4% larger. In the measured cell, the relaxed fractional coordinates put every atom within 0.11 Å of its measured place."], "notes_on_the_results": {"notes": ["Relaxed PtTe: space group R-3m, 4 atoms in the primitive cell, 25.23 Å³ per atom, 10.62 g/cm³", "Neighbours: Pt has 3 Te at 2.64 Å and 3 Pt at 2.78 Å. Te has 3 Pt at 2.64 Å.", "The strongest bonds, judged by their lengths, form layers, and the shortest contact between those is Te–Te at 3.93 Å.", "Formation energy: −0.399 eV per atom, from fcc Pt (space group Fm-3m, ferromagnetic in the lowest state that our search found in B3LYP, unlike the real metal) and trigonal Te (space group P3_121).", "Magnetism: no moments. No lower state with moments came from a search in r²SCAN, or from a start with high spins in B3LYP. B3LYP wasn't started with opposed spins, with which it often opens a gap in a salt whose d levels are partly filled. So such a state may lie lower.", "r²SCAN had relaxed the crystal to 23.62 Å³ per atom.", "Band gap (B3LYP): none, so it is a metal."]}, "run_times": {"this_calculation": ["r²SCAN single point, 6 runs (4 atoms): from 4 s (108 k-points, spin-polarised) to 11 s (2,646 k-points) on 4 vCPUs (AMD EPYC), summing to 37 s.", "r²SCAN relaxation (4 atoms, 500 k-points, 8 steps): 10 s on 4 vCPUs (AMD EPYC).", "r²SCAN relaxation (4 atoms, 2,704 k-points, 5 steps): 12 s on 16 vCPUs (AMD EPYC).", "r²SCAN+U single point, 8 runs: from 6 s to 13 s (both of those: 4 atoms, 392 k-points, spin-polarised, light settings) on 4 vCPUs (AMD EPYC), summing to 72 s.", "r²SCAN+U single point, 4 runs (spin-polarised): from 5 s (8 atoms, 196 k-points, light settings) to 9 s (4 atoms, 2,704 k-points) on 16 vCPUs (AMD EPYC), summing to 27 s.", "B3LYP single point, 4 runs (4 atoms, 256 k-points): from 24 s to 85 s (spin-polarised) on 16 vCPUs (AMD EPYC), summing to 3.3 min.", "PBEsol+U single point (4 atoms, 32 k-points, spin-polarised): 4 s on 4 vCPUs (AMD EPYC).", "B3LYP relaxation (4 atoms, 256 k-points, 7 steps): 4.0 min on 16 vCPUs (Intel Xeon).", "Together these used 2.3 vCPU-hours."]}}